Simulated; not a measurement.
{"material": "amorphous SiO₂/largely crystalline HfO₂ with an oxide layer of 75% La and 25% P", "family": "dipole layers between amorphous silica and largely crystalline hafnia", "design": {"dopant": "La", "codopant": "P", "share": 25}, "added_cations_1e14_per_cm2": {"La": 5.44, "P": 1.81}, "method": "Learned potentials made this structure. NEP89 quenched the two films, and PET-MAD relaxed them, and then, with every mass set to 25 u, melted the middle of the stack at 5000 K, held it at 3200 K for 4.5 ps, cooled it to 1400 K in 9 ps and then to 100 K, and relaxed it. r²SCAN at 500 eV (PAW, Γ point, dipole correction) then relaxed it for up to 12 steps, towards 0.12 eV/Å. Atoms tagged 0 stayed where the potentials put them, and those tagged 2 moved as one body. The undoped stacks' and crystalline oxides' values were calculated beforehand in the DFT code, with the same PAW files. A threshold shift is the vacuum step of a blank, which is the same stack with a layer of HfO₂, less this stack's. In trials with P alone, no chain of bonds joined the silica to the hafnia in 3 of 16 cells. The shift of such a cell is that of two separate faces with the oxide between them, and not of a bonded gate stack.", "check_against_measurements": "This method missed its check: for six elements, differences between mean shifts were 0.32 V off, where 0.25 was allowed and predicting no change gives 0.44. That supports a large change's direction, and not its size. The other quantities are unchecked. No measured shift was compared for P.", "limits": "There is no silicon channel, gate metal or fixed charge, and the layer was put at the interface by hand. The potentials have no explicit long-range electrostatics. PET-MAD's energies favour large dipoles more than r²SCAN's do, so it probably exaggerates differences between layers. The slab's free faces can set its gap. The melt's height is fixed by an assumed volume for each oxide, which the added thickness mostly repeats.", "note": "This is one small glass. Its step scatters from glass to glass by 0.6 to 1.2 V, depending on the layer, so only the mean of many is a prediction. A state's shares are as the DFT code divides it among the atoms, and another division would give other shares.", "zero_of_the_shifts": "The blank only adds HfO₂ to HfO₂, which should shift nothing, yet its vacuum step lies 0.26 ± 0.05 V from that of the stack with no layer, for an unknown cause. So the zero of these shifts is unsure by about that much, and those from the blank were mostly more negative than the measured ones.", "threshold_shift_of_all_cells_V": {"mean": -0.515, "standard_error": 0.074, "cells": 128, "mean_from_the_stack_with_no_layer": -0.25}, "r2SCAN": {"vacuum_step_hafnia_less_silica_eV": -0.038, "slab_gap_eV": 4.053, "highest_filled_state_shares": {"O": 0.96, "Si": 0.0, "Hf": 0.04, "La": 0.0, "P": 0.0}, "lowest_empty_state_shares": {"O": 0.61, "Si": 0.16, "Hf": 0.03, "La": 0.2, "P": 0.0}, "threshold_shift_V": -0.735, "largest_force_left_eV_per_angstrom": 0.548, "dopants": {"La": {"effective_coordination_number": 5.4, "oxygen_bond_angstrom": 2.452, "share_of_its_oxygens_on_Si": 0.29, "share_of_its_oxygens_on_Hf": 0.68}, "P": {"effective_coordination_number": 3.94, "oxygen_bond_angstrom": 1.542, "share_of_its_oxygens_on_Si": 0.0, "share_of_its_oxygens_on_Hf": 0.5}}, "Si_O_Si_bridges": 43, "oxygens_on_one_Si": 9, "O_O_bonds": 0}, "structure_from_the_learned_potentials": {"cell_angstrom": [10.5, 10.5, 30.0], "elements": "O O O O O O Si O O O O Si O Si O O O O O O Si Si O O O Si O O Si Si O O Si O O O Si Si O O O Si O Si O Si O O O O O Si Si Si O O Si Si O Si O Si O Si O O O Si O O O Si O O O Hf O O O Hf Hf Hf O O O Hf Hf O O O O O O O O O O O Hf O O Hf O Hf O Hf O O Hf Hf O O Hf O O Hf Hf Hf O O O O O Hf Hf Hf O O O O O O Hf O O O Hf Hf O O Hf Hf O O O O La O O O O La O La O O O La O La La P O O P O", "tags": "1000110101101101010001000110101111010011010010111001100011011011001000101211222212112122121222211111122121122121211221122221211112122112111222121111111111111111111111", "positions_angstrom": [[10.384, 5.003, 12.661], [0.661, 9.747, 8.291], [6.392, 0.08, 6.026], [7.056, 6.276, 7.916], [8.936, 1.066, 11.925], [6.532, 4.495, 9.764], [3.548, 4.322, 8.538], [3.84, 9.246, 12.88], [1.014, 5.761, 5.668], [1.227, 7.929, 13.035], [8.354, 7.618, 13.304], [2.032, 4.522, 5.967], [3.338, 6.968, 11.665], [6.538, 9.294, 10.054], [0.21, 8.219, 6.173], [8.521, 2.088, 9.574], [8.786, 9.761, 7.016], [3.599, 5.41, 9.706], [6.623, 9.384, 8.441], [3.448, 2.837, 9.185], [7.683, 5.137, 8.847], [0.581, 0.616, 16.786], [4.848, 4.446, 7.569], [6.923, 8.059, 6.091], [3.56, 4.6, 5.315], [10.394, 5.866, 9.593], [4.957, 4.69, 11.874], [0.083, 6.417, 8.08], [1.597, 10.117, 9.575], [8.781, 2.547, 8.041], [7.484, 8.161, 10.803], [2.352, 4.54, 11.93], [4.535, 8.241, 11.927], [5.771, 7.446, 12.658], [0.452, 0.403, 5.913], [0.656, 2.582, 12.011], [10.4, 6.648, 6.47], [6.131, 1.59, 6.594], [0.477, 4.411, 10.062], [7.354, 5.551, 12.041], [1.228, 3.154, 5.518], [0.762, 4.144, 11.68], [7.602, 1.926, 7.153], [0.953, 1.858, 6.479], [0.657, 6.86, 10.62], [5.069, 4.354, 5.962], [8.791, 5.827, 9.825], [5.046, 8.797, 10.5], [6.976, 2.829, 11.644], [2.431, 1.623, 7.089], [10.278, 2.245, 7.533], [0.084, 1.082, 11.937], [7.776, 1.581, 10.924], [3.51, 1.493, 8.281], [5.62, 2.829, 5.642], [5.017, 1.381, 7.747], [7.355, 7.194, 12.14], [6.486, 4.353, 11.377], [8.871, 6.285, 5.983], [3.582, 5.306, 11.305], [0.676, 0.559, 10.502], [7.275, 6.494, 6.324], [6.478, 0.17, 17.935], [1.643, 7.726, 11.541], [2.263, 4.556, 7.579], [8.531, 4.134, 7.909], [6.821, 0.297, 10.629], [10.399, 9.663, 6.846], [6.222, 5.468, 5.57], [3.064, 0.186, 9.09], [2.067, 8.916, 10.55], [7.186, 9.444, 6.905], [5.825, 5.383, 19.632], [3.985, 10.246, 24.672], [6.51, 8.566, 15.92], [9.246, 5.632, 20.107], [9.222, 2.6, 22.671], [7.482, 7.806, 24.627], [7.487, 10.249, 24.675], [5.733, 3.847, 24.255], [5.852, 3.76, 20.646], [7.484, 1.189, 23.15], [5.565, 2.344, 16.176], [7.957, 4.041, 20.602], [3.983, 2.553, 24.622], [0.342, 8.214, 17.438], [3.988, 6.434, 23.149], [9.234, 0.07, 22.861], [7.723, 6.768, 20.961], [3.982, 4.997, 24.68], [1.256, 9.279, 20.668], [2.228, 2.593, 22.67], [0.488, 4.993, 24.685], [9.23, 7.847, 22.669], [5.736, 0.07, 22.858], [3.923, 6.98, 21.064], [0.701, 0.006, 18.306], [9.451, 8.003, 15.981], [2.14, 3.953, 20.594], [9.695, 7.715, 19.039], [6.89, 0.74, 15.036], [5.737, 9.098, 24.247], [5.73, 2.597, 22.667], [3.097, 6.538, 17.513], [7.483, 4.998, 24.684], [9.22, 2.402, 20.518], [2.307, 2.433, 19.353], [0.478, 2.551, 24.625], [9.232, 3.848, 24.259], [5.742, 7.242, 20.27], [5.736, 5.318, 22.865], [8.816, 1.626, 18.767], [7.484, 6.437, 23.155], [3.904, 7.86, 16.103], [4.853, 7.586, 18.455], [2.238, 9.095, 24.247], [0.488, 6.431, 23.152], [5.586, 0.472, 19.912], [3.979, 4.046, 21.187], [2.244, 7.842, 22.663], [7.477, 2.555, 24.627], [3.992, 7.804, 24.62], [9.236, 5.321, 22.872], [2.127, 0.401, 19.904], [3.984, 1.184, 23.147], [2.052, 7.476, 20.471], [0.028, 3.999, 20.431], [7.49, 1.153, 21.029], [2.405, 5.473, 19.264], [0.493, 7.802, 24.619], [3.906, 0.794, 21.041], [2.236, 5.315, 22.862], [9.235, 9.1, 24.252], [9.475, 0.85, 16.324], [6.528, 9.153, 20.137], [0.486, 10.242, 24.678], [5.117, 9.203, 17.225], [7.711, 1.569, 17.175], [2.11, 8.062, 18.553], [2.232, 0.067, 22.859], [0.483, 1.183, 23.152], [2.234, 3.847, 24.255], [3.925, 10.397, 18.705], [5.737, 7.846, 22.663], [7.12, 5.952, 16.969], [5.52, 2.416, 19.228], [5.711, 6.566, 15.341], [1.279, 6.657, 16.552], [4.63, 1.547, 13.888], [3.999, 5.006, 16.626], [0.44, 6.451, 21.065], [2.515, 10.347, 14.311], [0.937, 9.704, 15.971], [8.947, 9.198, 20.604], [7.656, 3.534, 17.123], [9.197, 5.184, 18.159], [0.381, 1.236, 20.995], [3.651, 2.858, 17.436], [0.465, 0.241, 13.229], [10.405, 6.364, 14.471], [8.643, 9.583, 14.691], [8.251, 4.938, 16.962], [4.484, 0.141, 15.848], [1.705, 1.687, 16.364], [5.404, 1.217, 15.129], [9.005, 4.969, 15.641]]}, "structure_after_r2SCAN": {"cell_angstrom": [10.5, 10.5, 30.0], "elements": "O O O O O O Si O O O O Si O Si O O O O O O Si Si O O O Si O O Si Si O O Si O O O Si Si O O O Si O Si O Si O O O O O Si Si Si O O Si Si O Si O Si O Si O O O Si O O O Si O O O Hf O O O Hf Hf Hf O O O Hf Hf O O O O O O O O O O O Hf O O Hf O Hf O Hf O O Hf Hf O O Hf O O Hf Hf Hf O O O O O Hf Hf Hf O O O O O O Hf O O O Hf Hf O O Hf Hf O O O O La O O O O La O La O O O La O La La P O O P O", "tags": "1000110101101101010001000110101111010011010010111001100011011011001000101211222212112122121222211111122121122121211221122221211112122112111222121111111111111111111111", "positions_angstrom": [[10.4, 5.134, 12.674], [0.661, 9.747, 8.291], [6.392, 0.08, 6.026], [7.056, 6.276, 7.916], [8.955, 1.094, 11.914], [6.532, 4.505, 9.764], [3.548, 4.322, 8.538], [3.924, 9.132, 13.05], [1.014, 5.761, 5.668], [1.248, 7.909, 13.065], [8.27, 7.824, 13.205], [2.032, 4.522, 5.967], [3.314, 7.022, 11.592], [6.511, 9.335, 10.046], [0.21, 8.219, 6.173], [8.521, 2.097, 9.567], [8.786, 9.761, 7.016], [3.598, 5.424, 9.688], [6.623, 9.384, 8.441], [3.448, 2.837, 9.185], [7.683, 5.137, 8.847], [0.328, 1.18, 16.531], [4.848, 4.446, 7.569], [6.923, 8.059, 6.091], [3.56, 4.6, 5.315], [10.39, 5.908, 9.606], [4.965, 4.738, 11.848], [0.083, 6.417, 8.08], [1.579, 10.173, 9.577], [8.781, 2.547, 8.041], [7.429, 8.148, 10.709], [2.359, 4.597, 11.939], [4.5, 8.276, 11.887], [5.733, 7.412, 12.531], [0.452, 0.403, 5.913], [0.608, 2.671, 12.032], [10.4, 6.648, 6.47], [6.131, 1.59, 6.594], [0.496, 4.478, 10.089], [7.393, 5.587, 12.015], [1.228, 3.154, 5.518], [0.758, 4.231, 11.719], [7.602, 1.926, 7.153], [0.953, 1.858, 6.479], [0.632, 6.965, 10.579], [5.069, 4.354, 5.962], [8.788, 5.847, 9.81], [4.991, 8.926, 10.497], [7.013, 2.87, 11.645], [2.431, 1.623, 7.089], [10.278, 2.245, 7.533], [0.112, 1.155, 11.863], [7.784, 1.614, 10.928], [3.51, 1.493, 8.281], [5.62, 2.829, 5.642], [5.017, 1.381, 7.747], [7.33, 7.227, 12.076], [6.497, 4.387, 11.387], [8.871, 6.285, 5.983], [3.586, 5.342, 11.291], [0.666, 0.732, 10.375], [7.275, 6.494, 6.324], [6.088, 1.022, 17.73], [1.613, 7.774, 11.554], [2.263, 4.556, 7.579], [8.531, 4.134, 7.909], [6.837, 0.321, 10.637], [10.399, 9.663, 6.846], [6.222, 5.468, 5.57], [3.064, 0.186, 9.09], [2.018, 9.036, 10.642], [7.186, 9.444, 6.905], [5.364, 6.177, 19.391], [3.526, 11.067, 24.437], [6.16, 9.209, 15.782], [8.781, 6.434, 19.927], [8.763, 3.421, 22.435], [7.022, 8.627, 24.391], [7.028, 11.07, 24.439], [5.274, 4.668, 24.019], [5.381, 4.553, 20.397], [7.025, 2.01, 22.914], [5.288, 3.21, 15.534], [7.502, 4.813, 20.359], [3.524, 3.374, 24.386], [-0.019, 8.714, 17.228], [3.529, 7.255, 22.913], [8.776, 0.891, 22.625], [7.241, 7.512, 20.764], [3.523, 5.818, 24.445], [0.775, 10.073, 20.437], [1.769, 3.414, 22.434], [0.029, 5.814, 24.449], [8.77, 8.668, 22.434], [5.278, 0.892, 22.622], [3.489, 7.818, 20.823], [0.423, 0.804, 18.107], [9.113, 8.381, 15.794], [1.706, 4.641, 20.347], [9.286, 8.498, 18.851], [6.741, 1.335, 14.999], [5.278, 9.92, 24.011], [5.271, 3.418, 22.431], [2.764, 7.182, 17.473], [7.024, 5.819, 24.449], [8.767, 3.196, 20.276], [1.935, 3.192, 19.049], [0.019, 3.372, 24.39], [8.772, 4.669, 24.024], [5.333, 8.04, 20.076], [5.277, 6.139, 22.629], [8.506, 1.991, 18.69], [7.025, 7.258, 22.919], [3.42, 8.754, 15.978], [4.503, 8.286, 18.195], [1.779, 9.917, 24.012], [0.029, 7.252, 22.917], [5.189, 1.274, 19.753], [3.521, 4.847, 20.981], [1.785, 8.664, 22.427], [7.018, 3.376, 24.392], [3.532, 8.625, 24.385], [8.777, 6.142, 22.637], [1.72, 1.188, 19.676], [3.525, 2.006, 22.912], [1.592, 8.253, 20.285], [-0.425, 4.771, 20.13], [6.989, 2.008, 20.799], [1.966, 6.258, 19.141], [0.034, 8.623, 24.384], [3.481, 1.57, 20.821], [1.777, 6.136, 22.627], [8.776, 9.921, 24.017], [9.237, 1.421, 16.089], [6.081, 9.933, 19.802], [0.027, 11.064, 24.442], [4.808, 9.968, 17.103], [7.535, 2.161, 16.989], [1.722, 8.781, 18.359], [1.774, 0.888, 22.623], [0.024, 2.004, 22.916], [1.775, 4.668, 24.019], [3.543, 11.185, 18.462], [5.278, 8.667, 22.427], [6.802, 6.269, 16.253], [5.014, 3.194, 19.004], [5.125, 7.258, 15.149], [0.97, 7.172, 16.436], [4.74, 1.777, 13.396], [3.609, 5.732, 16.428], [-0.024, 7.236, 20.848], [2.445, 10.364, 14.355], [0.565, 10.174, 15.861], [8.726, 10.186, 20.265], [7.322, 4.085, 17.347], [8.655, 6.075, 17.96], [-0.054, 2.047, 20.766], [3.425, 3.302, 17.077], [0.565, 0.222, 13.046], [10.15, 6.596, 14.431], [8.269, 9.957, 14.578], [7.928, 5.39, 16.781], [4.26, 0.97, 15.689], [1.508, 2.136, 16.009], [5.268, 1.85, 14.789], [8.926, 5.036, 15.682]]}, "run_times": ["melt and quench of 2 cells with the learned potential PET-MAD, 64 runs (166 atoms): 2,518 to 6,995 s each on 4 vCPUs (AMD EPYC, Intel Xeon).", "r²SCAN relaxation, 128 runs (166 atoms): 120 to 967 s each on 16 vCPUs (AMD EPYC, Intel Xeon).", "HSE06 single point, 4 runs (166 atoms): 465 to 1,938 s each on 16 vCPUs (AMD EPYC, Intel Xeon)."]}